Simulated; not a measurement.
{"material": "amorphous Nb₀.₉La₀.₁O₂.₄ on GaN", "family": "amorphous insulators on GaN and silicon carbide", "design": {"channel": "GaN", "host": "Nb", "guest": "La", "share": 0.1, "nitrogen": 0}, "what": "one periodic stack of amorphous Nb₀.₉La₀.₁O₂.₄ and GaN(0001), with two interfaces", "formula": "Ga120La3Nb27H18N120O81", "method": "Quenched from the melt with the learned potential PET-MAD, and partly relaxed in r²SCAN with the channel's inner planes held. The barriers use this stack's line-up, HSE06 edges for the channel, and dielectric-dependent PBE0 edges for the vibrating glass. The channel is two mirrored halves, whose backs are capped with hydrogen and face each other across a gap.", "check_against_measurements": {"summary": "Barriers for holes were compared with 18 photoemission values from three groups, mostly of simple oxides on GaN. A change of insulator within one group's values was 0.63 eV off, against 1.03 eV for predicting no change, but among the metal oxides alone it was hardly better than predicting no change. Barriers for electrons failed the same check (1.6 eV off, no better than no change), and oxynitrides, the interface's own dipole and the other properties are unchecked.", "properties": {"barrier for holes": {"bar": "missed, with an error in a change of 0.63 eV, where 0.5 was allowed and predicting no change gives 1.03", "least_change_taken_as_resolved": "0.65 eV"}}, "failed": {"barrier for electrons": "an error in a change of 1.63 eV, against a bar of 0.50 and 1.60 for predicting no change"}}, "known_limit": "Against 12 measured cases on GaN and SiC, ten of this method's conduction edges were within about 0.8 eV, as often high as low. MgO's was about 3 eV too low, and that of an oxide of Al and Ti 1.5 eV too high. So a change in the barrier for electrons between insulators was no better than predicting none.", "caveats": ["By our own rule, a cell is partly crystallised if its cations' strongest Bragg peak is over half a perfect crystal's. Glassy ones have 0.15 to 0.4 of it, and some lie between.", "The hybrid's gaps of these glasses can miss those of real films by about 2 eV either way. Silica's is 9.9 eV against a measured 8.9 (Afanas'ev and Stesmans, 2000), and MgO's barriers on GaN are 2.3 eV for holes and 0.1 for electrons, against a measured 1.2 and 2.8 (Supardan and colleagues, 2019)."], "quench_ps": 13.8, "partly_crystallised": false, "strongest_bragg_peak_of_the_cations": 0.234, "barriers_ev": {"electrons": 0.906, "holes": 1.223}, "r2scan_gap_at_one_k_point_ev": 2.182, "largest_force_left_ev_angstrom": 0.149, "structure_from_learned_potential": {"lattice_angstrom": [[9.567, 5.524, 0.0], [-9.567, 5.524, 0.0], [0.0, 0.0, 49.892]], "sites_fractional": [["Ga", 0.9997, 0.5024, 0.5599], ["Ga", 0.1685, 0.8366, 0.5629], ["Ga", 0.9994, 0.0059, 0.5633], ["Ga", 0.1675, 0.3408, 0.5578], ["Ga", 0.3336, 0.6732, 0.5587], ["Ga", 0.3323, 0.1726, 0.5634], ["Ga", 0.4985, 0.505, 0.5624], ["Ga", 0.6601, 0.8344, 0.5623], ["Ga", 0.5003, 0.0079, 0.5628], ["Ga", 0.6688, 0.341, 0.5631], ["Ga", 0.8329, 0.6687, 0.5627], ["Ga", 0.8324, 0.1691, 0.5619], ["N", 0.1644, 0.6705, 0.548], ["N", 0.3321, 0.0058, 0.5505], ["N", 0.166, 0.1693, 0.5486], ["N", 0.3362, 0.5067, 0.5475], ["N", 0.4992, 0.843, 0.5484], ["N", 0.5007, 0.3381, 0.5507], ["N", 0.6676, 0.6702, 0.5499], ["N", 0.8301, 0.0002, 0.5503], ["N", 0.6674, 0.1737, 0.5494], ["N", 0.8332, 0.5036, 0.549], ["N", 0.0006, 0.838, 0.5512], ["N", 0.9959, 0.3346, 0.5483], ["Ga", 0.1662, 0.6675, 0.5095], ["Ga", 0.3334, 0.0008, 0.5109], ["Ga", 0.1667, 0.1658, 0.51], ["Ga", 0.3346, 0.501, 0.5092], ["Ga", 0.5007, 0.8356, 0.5098], ["Ga", 0.5001, 0.3337, 0.5109], ["Ga", 0.6669, 0.6671, 0.5106], ["Ga", 0.8331, 0.9998, 0.5108], ["Ga", 0.6667, 0.1677, 0.5105], ["Ga", 0.8326, 0.5001, 0.5101], ["Ga", 0.0002, 0.834, 0.5111], ["Ga", 0.9986, 0.3331, 0.5094], ["N", 0.0, 0.5, 0.4975], ["N", 0.1667, 0.8333, 0.4975], ["N", 0.0, 0.0, 0.4975], ["N", 0.1667, 0.3333, 0.4975], ["N", 0.3333, 0.6667, 0.4975], ["N", 0.3333, 0.1667, 0.4975], ["N", 0.5, 0.5, 0.4975], ["N", 0.6667, 0.8333, 0.4975], ["N", 0.5, 0.0, 0.4975], ["N", 0.6667, 0.3333, 0.4975], ["N", 0.8333, 0.6667, 0.4975], ["N", 0.8333, 0.1667, 0.4975], ["Ga", 0.0, 0.5, 0.4583], ["Ga", 0.1667, 0.8333, 0.4583], ["Ga", 0.0, 0.0, 0.4583], ["Ga", 0.1667, 0.3333, 0.4583], ["Ga", 0.3333, 0.6667, 0.4583], ["Ga", 0.3333, 0.1667, 0.4583], ["Ga", 0.5, 0.5, 0.4583], ["Ga", 0.6667, 0.8333, 0.4583], ["Ga", 0.5, 0.0, 0.4583], ["Ga", 0.6667, 0.3333, 0.4583], ["Ga", 0.8333, 0.6667, 0.4583], ["Ga", 0.8333, 0.1667, 0.4583], ["N", 0.1667, 0.6667, 0.4454], ["N", 0.3333, 1.0, 0.4454], ["N", 0.1667, 0.1667, 0.4454], ["N", 0.3333, 0.5, 0.4454], ["N", 0.5, 0.8333, 0.4454], ["N", 0.5, 0.3333, 0.4454], ["N", 0.6667, 0.6667, 0.4454], ["N", 0.8333, 1.0, 0.4454], ["N", 0.6667, 0.1667, 0.4454], ["N", 0.8333, 0.5, 0.4454], ["N", 0.0, 0.8333, 0.4454], ["N", 1.0, 0.3333, 0.4454], ["Ga", 0.1667, 0.6667, 0.4062], ["Ga", 0.3333, 1.0, 0.4062], ["Ga", 0.1667, 0.1667, 0.4062], ["Ga", 0.3333, 0.5, 0.4062], ["Ga", 0.5, 0.8333, 0.4062], ["Ga", 0.5, 0.3333, 0.4062], ["Ga", 0.6667, 0.6667, 0.4062], ["Ga", 0.8333, 1.0, 0.4062], ["Ga", 0.6667, 0.1667, 0.4062], ["Ga", 0.8333, 0.5, 0.4062], ["Ga", 0.0, 0.8333, 0.4062], ["Ga", 1.0, 0.3333, 0.4062], ["N", 0.0, 0.5, 0.3934], ["N", 0.1667, 0.8333, 0.3934], ["N", 0.0, 0.0, 0.3934], ["N", 0.1667, 0.3333, 0.3934], ["N", 0.3333, 0.6667, 0.3934], ["N", 0.3333, 0.1667, 0.3934], ["N", 0.5, 0.5, 0.3934], ["N", 0.6667, 0.8333, 0.3934], ["N", 0.5, 0.0, 0.3934], ["N", 0.6667, 0.3333, 0.3934], ["N", 0.8333, 0.6667, 0.3934], ["N", 0.8333, 0.1667, 0.3934], ["Ga", 0.0, 0.5, 0.3541], ["Ga", 0.1667, 0.8333, 0.3541], ["Ga", 0.0, 0.0, 0.3541], ["Ga", 0.1667, 0.3333, 0.3541], ["Ga", 0.3333, 0.6667, 0.3541], ["Ga", 0.3333, 0.1667, 0.3541], ["Ga", 0.5, 0.5, 0.3541], ["Ga", 0.6667, 0.8333, 0.3541], ["Ga", 0.5, 0.0, 0.3541], ["Ga", 0.6667, 0.3333, 0.3541], ["Ga", 0.8333, 0.6667, 0.3541], ["Ga", 0.8333, 0.1667, 0.3541], ["N", 0.1667, 0.6667, 0.3413], ["N", 0.3333, 1.0, 0.3413], ["N", 0.1667, 0.1667, 0.3413], ["N", 0.3333, 0.5, 0.3413], ["N", 0.5, 0.8333, 0.3413], ["N", 0.5, 0.3333, 0.3413], ["N", 0.6667, 0.6667, 0.3413], ["N", 0.8333, 1.0, 0.3413], ["N", 0.6667, 0.1667, 0.3413], ["N", 0.8333, 0.5, 0.3413], ["N", 0.0, 0.8333, 0.3413], ["N", 1.0, 0.3333, 0.3413], ["H", 0.3333, 1.0, 0.3209], ["H", 0.1667, 0.1667, 0.3209], ["H", 0.3333, 0.5, 0.3209], ["H", 0.5, 0.8333, 0.3209], ["H", 0.6667, 0.6667, 0.3209], ["H", 0.6667, 0.1667, 0.3209], ["H", 0.8333, 0.5, 0.3209], ["H", 0.0, 0.8333, 0.3209], ["H", 1.0, 0.3333, 0.3209], ["Ga", 0.9985, 0.5, 0.0012], ["Ga", 0.1686, 0.8356, 0.9995], ["Ga", 0.0056, 0.9969, 0.0027], ["Ga", 0.1526, 0.3207, 0.9978], ["Ga", 0.3351, 0.6676, 0.0033], ["Ga", 0.335, 0.1733, 0.9993], ["Ga", 0.505, 0.5056, 0.0009], ["Ga", 0.6791, 0.8425, 0.9965], ["Ga", 0.4988, 0.0038, 1.0], ["Ga", 0.6687, 0.3356, 0.002], ["Ga", 0.8343, 0.6663, 0.9996], ["Ga", 0.8279, 0.1712, 0.0002], ["N", 0.1702, 0.6688, 0.0129], ["N", 0.3318, 0.0034, 0.0121], ["N", 0.1693, 0.1683, 0.0135], ["N", 0.3274, 0.4947, 0.0101], ["N", 0.5048, 0.8354, 0.0105], ["N", 0.5017, 0.337, 0.0137], ["N", 0.6715, 0.6753, 0.0124], ["N", 0.8383, 0.0072, 0.0126], ["N", 0.6636, 0.167, 0.014], ["N", 0.8333, 0.5016, 0.0139], ["N", 0.0015, 0.8288, 0.0138], ["N", 0.9968, 0.3341, 0.0132], ["Ga", 0.1664, 0.6672, 0.0524], ["Ga", 0.3328, 0.0008, 0.0516], ["Ga", 0.1677, 0.1674, 0.0522], ["Ga", 0.332, 0.4977, 0.0516], ["Ga", 0.5025, 0.8348, 0.0516], ["Ga", 0.5, 0.3332, 0.0523], ["Ga", 0.6684, 0.6689, 0.0516], ["Ga", 0.8336, 0.001, 0.0517], ["Ga", 0.6669, 0.167, 0.0526], ["Ga", 0.8331, 0.5005, 0.0525], ["Ga", 0.0, 0.8321, 0.0524], ["Ga", 0.9995, 0.333, 0.052], ["N", 0.0, 0.5, 0.0649], ["N", 0.1667, 0.8333, 0.0649], ["N", 0.0, 0.0, 0.0649], ["N", 0.1667, 0.3333, 0.0649], ["N", 0.3333, 0.6667, 0.0649], ["N", 0.3333, 0.1667, 0.0649], ["N", 0.5, 0.5, 0.0649], ["N", 0.6667, 0.8333, 0.0649], ["N", 0.5, 0.0, 0.0649], ["N", 0.6667, 0.3333, 0.0649], ["N", 0.8333, 0.6667, 0.0649], ["N", 0.8333, 0.1667, 0.0649], ["Ga", 0.0, 0.5, 0.1041], ["Ga", 0.1667, 0.8333, 0.1041], ["Ga", 0.0, 0.0, 0.1041], ["Ga", 0.1667, 0.3333, 0.1041], ["Ga", 0.3333, 0.6667, 0.1041], ["Ga", 0.3333, 0.1667, 0.1041], ["Ga", 0.5, 0.5, 0.1041], ["Ga", 0.6667, 0.8333, 0.1041], ["Ga", 0.5, 0.0, 0.1041], ["Ga", 0.6667, 0.3333, 0.1041], ["Ga", 0.8333, 0.6667, 0.1041], ["Ga", 0.8333, 0.1667, 0.1041], ["N", 0.1667, 0.6667, 0.1169], ["N", 0.3333, 1.0, 0.1169], ["N", 0.1667, 0.1667, 0.1169], ["N", 0.3333, 0.5, 0.1169], ["N", 0.5, 0.8333, 0.1169], ["N", 0.5, 0.3333, 0.1169], ["N", 0.6667, 0.6667, 0.1169], ["N", 0.8333, 1.0, 0.1169], ["N", 0.6667, 0.1667, 0.1169], ["N", 0.8333, 0.5, 0.1169], ["N", 0.0, 0.8333, 0.1169], ["N", 1.0, 0.3333, 0.1169], ["Ga", 0.1667, 0.6667, 0.1562], ["Ga", 0.3333, 1.0, 0.1562], ["Ga", 0.1667, 0.1667, 0.1562], ["Ga", 0.3333, 0.5, 0.1562], ["Ga", 0.5, 0.8333, 0.1562], ["Ga", 0.5, 0.3333, 0.1562], ["Ga", 0.6667, 0.6667, 0.1562], ["Ga", 0.8333, 1.0, 0.1562], ["Ga", 0.6667, 0.1667, 0.1562], ["Ga", 0.8333, 0.5, 0.1562], ["Ga", 0.0, 0.8333, 0.1562], ["Ga", 1.0, 0.3333, 0.1562], ["N", 0.0, 0.5, 0.169], ["N", 0.1667, 0.8333, 0.169], ["N", 0.0, 0.0, 0.169], ["N", 0.1667, 0.3333, 0.169], ["N", 0.3333, 0.6667, 0.169], ["N", 0.3333, 0.1667, 0.169], ["N", 0.5, 0.5, 0.169], ["N", 0.6667, 0.8333, 0.169], ["N", 0.5, 0.0, 0.169], ["N", 0.6667, 0.3333, 0.169], ["N", 0.8333, 0.6667, 0.169], ["N", 0.8333, 0.1667, 0.169], ["Ga", 0.0, 0.5, 0.2082], ["Ga", 0.1667, 0.8333, 0.2082], ["Ga", 0.0, 0.0, 0.2082], ["Ga", 0.1667, 0.3333, 0.2082], ["Ga", 0.3333, 0.6667, 0.2082], ["Ga", 0.3333, 0.1667, 0.2082], ["Ga", 0.5, 0.5, 0.2082], ["Ga", 0.6667, 0.8333, 0.2082], ["Ga", 0.5, 0.0, 0.2082], ["Ga", 0.6667, 0.3333, 0.2082], ["Ga", 0.8333, 0.6667, 0.2082], ["Ga", 0.8333, 0.1667, 0.2082], ["N", 0.1667, 0.6667, 0.2211], ["N", 0.3333, 1.0, 0.2211], ["N", 0.1667, 0.1667, 0.2211], ["N", 0.3333, 0.5, 0.2211], ["N", 0.5, 0.8333, 0.2211], ["N", 0.5, 0.3333, 0.2211], ["N", 0.6667, 0.6667, 0.2211], ["N", 0.8333, 1.0, 0.2211], ["N", 0.6667, 0.1667, 0.2211], ["N", 0.8333, 0.5, 0.2211], ["N", 0.0, 0.8333, 0.2211], ["N", 1.0, 0.3333, 0.2211], ["H", 0.3333, 1.0, 0.2415], ["H", 0.1667, 0.1667, 0.2415], ["H", 0.3333, 0.5, 0.2415], ["H", 0.5, 0.8333, 0.2415], ["H", 0.6667, 0.6667, 0.2415], ["H", 0.6667, 0.1667, 0.2415], ["H", 0.8333, 0.5, 0.2415], ["H", 0.0, 0.8333, 0.2415], ["H", 1.0, 0.3333, 0.2415], ["O", 0.3303, 0.3528, 0.8884], ["O", 0.3673, 0.0446, 0.8491], ["O", 0.5232, 0.0551, 0.599], ["O", 0.5171, 0.504, 0.7024], ["Nb", 0.8306, 0.2458, 0.875], ["O", 0.634, 0.6428, 0.7461], ["O", 0.7783, 0.9813, 0.7783], ["O", 0.9837, 0.0486, 0.8375], ["Nb", 0.9638, 0.6059, 0.8828], ["Nb", 0.5922, 0.6099, 0.6704], ["Nb", 0.2327, 0.9335, 0.8725], ["O", 0.0493, 0.5775, 0.914], ["O", 0.2439, 0.3232, 0.6949], ["La", 0.5728, 0.1606, 0.8179], ["Nb", 0.8444, 0.2473, 0.674], ["O", 0.488, 0.8361, 0.861], ["O", 0.4243, 0.5003, 0.6515], ["O", 0.6011, 0.7497, 0.6463], ["O", 0.8955, 0.1266, 0.6708], ["O", 0.5772, 0.75, 0.8997], ["O", 0.7121, 0.2407, 0.771], ["O", 0.5299, 0.2162, 0.9201], ["O", 0.8257, 0.845, 0.8761], ["O", 0.5855, 0.4783, 0.9175], ["Nb", 0.4985, 0.6719, 0.7229], ["O", 0.4954, 0.3414, 0.8312], ["O", 0.19, 0.8157, 0.5996], ["O", 0.9454, 0.7261, 0.9132], ["O", 0.781, 0.5394, 0.8761], ["O", 0.7366, 0.882, 0.9609], ["O", 0.6639, 0.3307, 0.9645], ["O", 0.7047, 0.8869, 0.8242], ["Nb", 0.4596, 0.479, 0.8176], ["O", 0.6926, 0.3553, 0.6011], ["O", 0.4792, 0.5191, 0.599], ["O", 0.3444, 0.6064, 0.696], ["O", 0.3046, 0.873, 0.8992], ["O", 0.3809, 0.7209, 0.9405], ["O", 0.7889, 0.0541, 0.8707], ["Nb", 0.3246, 0.3312, 0.7286], ["O", 0.5722, 0.9807, 0.9151], ["O", 0.78, 0.2487, 0.7099], ["Nb", 0.5247, 0.3559, 0.9475], ["Nb", 0.629, 0.8024, 0.8596], ["O", 0.8124, 0.4958, 0.743], ["O", 0.0385, 0.2564, 0.8762], ["O", 0.6706, 0.2394, 0.8606], ["O", 0.0142, 0.0442, 0.5999], ["O", 0.7916, 0.1477, 0.9624], ["O", 0.0113, 0.3673, 0.75], ["O", 0.8294, 0.639, 0.5993], ["O", 0.3203, 0.6672, 0.5954], ["O", 0.0441, 0.412, 0.6762], ["O", 0.0084, 0.9823, 0.966], ["Nb", 0.9237, 0.0763, 0.9516], ["O", 0.3537, 0.2287, 0.9634], ["O", 0.168, 0.2868, 0.6466], ["O", 0.2702, 0.6091, 0.6419], ["Nb", 0.2268, 0.4163, 0.8737], ["O", 0.5616, 0.6154, 0.8485], ["La", 0.5486, 0.3561, 0.878], ["Nb", 0.9612, 0.0313, 0.8755], ["O", 0.7967, 0.2526, 0.9104], ["O", 0.0116, 0.6471, 0.6412], ["O", 0.828, 0.3635, 0.6416], ["O", 0.0704, 0.2495, 0.9646], ["O", 0.634, 0.7636, 0.697], ["O", 0.5968, 0.7979, 0.5969], ["Nb", 0.5869, 0.8441, 0.7866], ["O", 0.5038, 0.0328, 0.9641], ["O", 0.0876, 0.7597, 0.8594], ["O", 0.8555, 0.6611, 0.9627], ["O", 0.3328, 0.3801, 0.7901], ["O", 0.136, 0.0287, 0.8822], ["Nb", 0.2276, 0.453, 0.6718], ["O", 0.2849, 0.5938, 0.8884], ["O", 0.7211, 0.5604, 0.6539], ["O", 0.5108, 0.6592, 0.7979], ["Nb", 0.6816, 0.1821, 0.6181], ["O", 0.3158, 0.1958, 0.6001], ["Nb", 0.1557, 0.6557, 0.6177], ["O", 0.1632, 0.3479, 0.5943], ["Nb", 0.6438, 0.4884, 0.756], ["O", 0.3316, 0.4914, 0.7432], ["O", 0.4892, 0.3242, 0.7424], ["O", 0.1781, 0.2115, 0.7467], ["Nb", 0.8327, 0.333, 0.7447], ["O", 0.5462, 0.5217, 0.965], ["Nb", 0.8276, 0.5301, 0.6278], ["Nb", 0.4163, 0.773, 0.9071], ["O", 0.5142, 0.8023, 0.7486], ["O", 0.1631, 0.8117, 0.9626], ["Nb", 0.1689, 0.3858, 0.7756], ["O", 0.0335, 0.2219, 0.7939], ["O", 0.0136, 0.5161, 0.5975], ["O", 0.9609, 0.4437, 0.8668], ["O", 0.664, 0.1215, 0.6533], ["La", 0.7347, 0.7208, 0.9274], ["Nb", 0.4657, 0.654, 0.6186], ["Nb", 0.0166, 0.664, 0.9449], ["O", 0.9936, 0.5119, 0.9651], ["Nb", 0.8736, 0.0789, 0.8111], ["O", 0.5063, 0.9407, 0.7984], ["Nb", 0.1648, 0.209, 0.6137], ["Nb", 0.6268, 0.1293, 0.9366], ["O", 0.8008, 0.1833, 0.8231], ["O", 0.2897, 0.4381, 0.8386], ["O", 0.1815, 0.5281, 0.7915], ["O", 0.8166, 0.1684, 0.5992], ["O", 0.6316, 0.4906, 0.7916], ["O", 0.9314, 0.0477, 0.9159]]}, "structure_after_r2scan": {"lattice_angstrom": [[9.567, 5.524, 0.0], [-9.567, 5.524, 0.0], [0.0, 0.0, 49.892]], "sites_fractional": [["Ga", 0.999, 0.4984, 0.5602], ["Ga", 0.1675, 0.8317, 0.5637], ["Ga", 0.9981, 0.0008, 0.5631], ["Ga", 0.1674, 0.3374, 0.5586], ["Ga", 0.3326, 0.6697, 0.5597], ["Ga", 0.3323, 0.1686, 0.5637], ["Ga", 0.498, 0.5009, 0.5629], ["Ga", 0.6586, 0.8289, 0.5633], ["Ga", 0.5015, 0.0052, 0.5635], ["Ga", 0.6691, 0.337, 0.5635], ["Ga", 0.8318, 0.6636, 0.5637], ["Ga", 0.8334, 0.1666, 0.5614], ["N", 0.1642, 0.6669, 0.5484], ["N", 0.3321, 0.0013, 0.5511], ["N", 0.1657, 0.1661, 0.5488], ["N", 0.3358, 0.504, 0.5481], ["N", 0.499, 0.8393, 0.5492], ["N", 0.5006, 0.3345, 0.5509], ["N", 0.6671, 0.6664, 0.5503], ["N", 0.8285, 0.9958, 0.5505], ["N", 0.6676, 0.1705, 0.5495], ["N", 0.8331, 0.5003, 0.5492], ["N", 0.9997, 0.833, 0.5515], ["N", 0.9974, 0.3322, 0.5482], ["Ga", 0.1663, 0.6672, 0.5098], ["Ga", 0.3333, 0.0002, 0.5112], ["Ga", 0.1668, 0.1658, 0.5102], ["Ga", 0.3345, 0.5009, 0.5095], ["Ga", 0.5006, 0.8352, 0.5103], ["Ga", 0.5002, 0.3334, 0.5111], ["Ga", 0.6669, 0.6667, 0.5109], ["Ga", 0.8325, 0.999, 0.5108], ["Ga", 0.6665, 0.1674, 0.5106], ["Ga", 0.8326, 0.4999, 0.5103], ["Ga", 1.0, 0.833, 0.5113], ["Ga", 0.9991, 0.333, 0.5095], ["N", 0.0, 0.5, 0.4975], ["N", 0.1667, 0.8333, 0.4975], ["N", 0.0, 0.0, 0.4975], ["N", 0.1667, 0.3333, 0.4975], ["N", 0.3333, 0.6667, 0.4975], ["N", 0.3333, 0.1667, 0.4975], ["N", 0.5, 0.5, 0.4975], ["N", 0.6667, 0.8333, 0.4975], ["N", 0.5, 0.0, 0.4975], ["N", 0.6667, 0.3333, 0.4975], ["N", 0.8333, 0.6667, 0.4975], ["N", 0.8333, 0.1667, 0.4975], ["Ga", 0.0, 0.5, 0.4583], ["Ga", 0.1667, 0.8333, 0.4583], ["Ga", 0.0, 0.0, 0.4583], ["Ga", 0.1667, 0.3333, 0.4583], ["Ga", 0.3333, 0.6667, 0.4583], ["Ga", 0.3333, 0.1667, 0.4583], ["Ga", 0.5, 0.5, 0.4583], ["Ga", 0.6667, 0.8333, 0.4583], ["Ga", 0.5, 0.0, 0.4583], ["Ga", 0.6667, 0.3333, 0.4583], ["Ga", 0.8333, 0.6667, 0.4583], ["Ga", 0.8333, 0.1667, 0.4583], ["N", 0.1667, 0.6667, 0.4454], ["N", 0.3333, 1.0, 0.4454], ["N", 0.1667, 0.1667, 0.4454], ["N", 0.3333, 0.5, 0.4454], ["N", 0.5, 0.8333, 0.4454], ["N", 0.5, 0.3333, 0.4454], ["N", 0.6667, 0.6667, 0.4454], ["N", 0.8333, 1.0, 0.4454], ["N", 0.6667, 0.1667, 0.4454], ["N", 0.8333, 0.5, 0.4454], ["N", 0.0, 0.8333, 0.4454], ["N", 1.0, 0.3333, 0.4454], ["Ga", 0.1667, 0.6667, 0.4062], ["Ga", 0.3333, 1.0, 0.4062], ["Ga", 0.1667, 0.1667, 0.4062], ["Ga", 0.3333, 0.5, 0.4062], ["Ga", 0.5, 0.8333, 0.4062], ["Ga", 0.5, 0.3333, 0.4062], ["Ga", 0.6667, 0.6667, 0.4062], ["Ga", 0.8333, 1.0, 0.4062], ["Ga", 0.6667, 0.1667, 0.4062], ["Ga", 0.8333, 0.5, 0.4062], ["Ga", 0.0, 0.8333, 0.4062], ["Ga", 1.0, 0.3333, 0.4062], ["N", 0.0, 0.5, 0.3934], ["N", 0.1667, 0.8333, 0.3934], ["N", 0.0, 0.0, 0.3934], ["N", 0.1667, 0.3333, 0.3934], ["N", 0.3333, 0.6667, 0.3934], ["N", 0.3333, 0.1667, 0.3934], ["N", 0.5, 0.5, 0.3934], ["N", 0.6667, 0.8333, 0.3934], ["N", 0.5, 0.0, 0.3934], ["N", 0.6667, 0.3333, 0.3934], ["N", 0.8333, 0.6667, 0.3934], ["N", 0.8333, 0.1667, 0.3934], ["Ga", 0.0, 0.5, 0.3541], ["Ga", 0.1667, 0.8333, 0.3541], ["Ga", 0.0, 0.0, 0.3541], ["Ga", 0.1667, 0.3333, 0.3541], ["Ga", 0.3333, 0.6667, 0.3541], ["Ga", 0.3333, 0.1667, 0.3541], ["Ga", 0.5, 0.5, 0.3541], ["Ga", 0.6667, 0.8333, 0.3541], ["Ga", 0.5, 0.0, 0.3541], ["Ga", 0.6667, 0.3333, 0.3541], ["Ga", 0.8333, 0.6667, 0.3541], ["Ga", 0.8333, 0.1667, 0.3541], ["N", 0.1667, 0.6667, 0.3413], ["N", 0.3333, 1.0, 0.3413], ["N", 0.1667, 0.1667, 0.3413], ["N", 0.3333, 0.5, 0.3413], ["N", 0.5, 0.8333, 0.3413], ["N", 0.5, 0.3333, 0.3413], ["N", 0.6667, 0.6667, 0.3413], ["N", 0.8333, 1.0, 0.3413], ["N", 0.6667, 0.1667, 0.3413], ["N", 0.8333, 0.5, 0.3413], ["N", 0.0, 0.8333, 0.3413], ["N", 1.0, 0.3333, 0.3413], ["H", 0.3333, 1.0, 0.3209], ["H", 0.1667, 0.1667, 0.3209], ["H", 0.3333, 0.5, 0.3209], ["H", 0.5, 0.8333, 0.3209], ["H", 0.6667, 0.6667, 0.3209], ["H", 0.6667, 0.1667, 0.3209], ["H", 0.8333, 0.5, 0.3209], ["H", 0.0, 0.8333, 0.3209], ["H", 1.0, 0.3333, 0.3209], ["Ga", 0.0016, 0.4996, 0.0023], ["Ga", 0.1676, 0.8304, 0.9994], ["Ga", 0.0057, 0.9945, 0.0034], ["Ga", 0.1509, 0.3173, 0.9972], ["Ga", 0.3368, 0.668, 0.9936], ["Ga", 0.3341, 0.1693, 0.0001], ["Ga", 0.5028, 0.5017, 0.0007], ["Ga", 0.6767, 0.8384, 0.9977], ["Ga", 0.4978, 0.9995, 0.0018], ["Ga", 0.6689, 0.3326, 0.0023], ["Ga", 0.8344, 0.6633, 0.0002], ["Ga", 0.8273, 0.1677, 0.0001], ["N", 0.1759, 0.6674, 0.012], ["N", 0.3294, 0.9996, 0.0127], ["N", 0.1689, 0.1666, 0.0135], ["N", 0.3263, 0.4949, 0.0084], ["N", 0.5024, 0.8299, 0.0103], ["N", 0.5016, 0.3342, 0.0138], ["N", 0.6705, 0.6707, 0.0126], ["N", 0.8382, 0.0043, 0.0129], ["N", 0.6644, 0.165, 0.0144], ["N", 0.8336, 0.499, 0.0141], ["N", 0.0015, 0.8259, 0.0139], ["N", 0.996, 0.3302, 0.0132], ["Ga", 0.1694, 0.6675, 0.0513], ["Ga", 0.3319, 0.0001, 0.0519], ["Ga", 0.1677, 0.1678, 0.0522], ["Ga", 0.331, 0.4996, 0.0501], ["Ga", 0.4999, 0.8312, 0.0507], ["Ga", 0.5, 0.3333, 0.0524], ["Ga", 0.6679, 0.668, 0.0517], ["Ga", 0.8333, 0.0006, 0.0518], ["Ga", 0.667, 0.1667, 0.0528], ["Ga", 0.8333, 0.5003, 0.0526], ["Ga", 0.0003, 0.8315, 0.0525], ["Ga", 0.9995, 0.3323, 0.052], ["N", 0.0, 0.5, 0.0649], ["N", 0.1667, 0.8333, 0.0649], ["N", 0.0, 0.0, 0.0649], ["N", 0.1667, 0.3333, 0.0649], ["N", 0.3333, 0.6667, 0.0649], ["N", 0.3333, 0.1667, 0.0649], ["N", 0.5, 0.5, 0.0649], ["N", 0.6667, 0.8333, 0.0649], ["N", 0.5, 0.0, 0.0649], ["N", 0.6667, 0.3333, 0.0649], ["N", 0.8333, 0.6667, 0.0649], ["N", 0.8333, 0.1667, 0.0649], ["Ga", 0.0, 0.5, 0.1041], ["Ga", 0.1667, 0.8333, 0.1041], ["Ga", 0.0, 0.0, 0.1041], ["Ga", 0.1667, 0.3333, 0.1041], ["Ga", 0.3333, 0.6667, 0.1041], ["Ga", 0.3333, 0.1667, 0.1041], ["Ga", 0.5, 0.5, 0.1041], ["Ga", 0.6667, 0.8333, 0.1041], ["Ga", 0.5, 0.0, 0.1041], ["Ga", 0.6667, 0.3333, 0.1041], ["Ga", 0.8333, 0.6667, 0.1041], ["Ga", 0.8333, 0.1667, 0.1041], ["N", 0.1667, 0.6667, 0.1169], ["N", 0.3333, 1.0, 0.1169], ["N", 0.1667, 0.1667, 0.1169], ["N", 0.3333, 0.5, 0.1169], ["N", 0.5, 0.8333, 0.1169], ["N", 0.5, 0.3333, 0.1169], ["N", 0.6667, 0.6667, 0.1169], ["N", 0.8333, 1.0, 0.1169], ["N", 0.6667, 0.1667, 0.1169], ["N", 0.8333, 0.5, 0.1169], ["N", 0.0, 0.8333, 0.1169], ["N", 1.0, 0.3333, 0.1169], ["Ga", 0.1667, 0.6667, 0.1562], ["Ga", 0.3333, 1.0, 0.1562], ["Ga", 0.1667, 0.1667, 0.1562], ["Ga", 0.3333, 0.5, 0.1562], ["Ga", 0.5, 0.8333, 0.1562], ["Ga", 0.5, 0.3333, 0.1562], ["Ga", 0.6667, 0.6667, 0.1562], ["Ga", 0.8333, 1.0, 0.1562], ["Ga", 0.6667, 0.1667, 0.1562], ["Ga", 0.8333, 0.5, 0.1562], ["Ga", 0.0, 0.8333, 0.1562], ["Ga", 1.0, 0.3333, 0.1562], ["N", 0.0, 0.5, 0.169], ["N", 0.1667, 0.8333, 0.169], ["N", 0.0, 0.0, 0.169], ["N", 0.1667, 0.3333, 0.169], ["N", 0.3333, 0.6667, 0.169], ["N", 0.3333, 0.1667, 0.169], ["N", 0.5, 0.5, 0.169], ["N", 0.6667, 0.8333, 0.169], ["N", 0.5, 0.0, 0.169], ["N", 0.6667, 0.3333, 0.169], ["N", 0.8333, 0.6667, 0.169], ["N", 0.8333, 0.1667, 0.169], ["Ga", 0.0, 0.5, 0.2082], ["Ga", 0.1667, 0.8333, 0.2082], ["Ga", 0.0, 0.0, 0.2082], ["Ga", 0.1667, 0.3333, 0.2082], ["Ga", 0.3333, 0.6667, 0.2082], ["Ga", 0.3333, 0.1667, 0.2082], ["Ga", 0.5, 0.5, 0.2082], ["Ga", 0.6667, 0.8333, 0.2082], ["Ga", 0.5, 0.0, 0.2082], ["Ga", 0.6667, 0.3333, 0.2082], ["Ga", 0.8333, 0.6667, 0.2082], ["Ga", 0.8333, 0.1667, 0.2082], ["N", 0.1667, 0.6667, 0.2211], ["N", 0.3333, 1.0, 0.2211], ["N", 0.1667, 0.1667, 0.2211], ["N", 0.3333, 0.5, 0.2211], ["N", 0.5, 0.8333, 0.2211], ["N", 0.5, 0.3333, 0.2211], ["N", 0.6667, 0.6667, 0.2211], ["N", 0.8333, 1.0, 0.2211], ["N", 0.6667, 0.1667, 0.2211], ["N", 0.8333, 0.5, 0.2211], ["N", 0.0, 0.8333, 0.2211], ["N", 1.0, 0.3333, 0.2211], ["H", 0.3333, 1.0, 0.2415], ["H", 0.1667, 0.1667, 0.2415], ["H", 0.3333, 0.5, 0.2415], ["H", 0.5, 0.8333, 0.2415], ["H", 0.6667, 0.6667, 0.2415], ["H", 0.6667, 0.1667, 0.2415], ["H", 0.8333, 0.5, 0.2415], ["H", 0.0, 0.8333, 0.2415], ["H", 1.0, 0.3333, 0.2415], ["O", 0.2958, 0.3067, 0.8923], ["O", 0.3538, 0.9987, 0.8548], ["O", 0.5312, 0.0478, 0.5999], ["O", 0.4925, 0.4727, 0.7037], ["Nb", 0.808, 0.1974, 0.8751], ["O", 0.6034, 0.6093, 0.7488], ["O", 0.7436, 0.9347, 0.7817], ["O", 0.9449, 0.9903, 0.8385], ["Nb", 0.9518, 0.5573, 0.8843], ["Nb", 0.5693, 0.5821, 0.6723], ["Nb", 0.2161, 0.8813, 0.8769], ["O", 0.0171, 0.5246, 0.9165], ["O", 0.2199, 0.2963, 0.6961], ["La", 0.5451, 0.1214, 0.8207], ["Nb", 0.8337, 0.2179, 0.6782], ["O", 0.4477, 0.7861, 0.8697], ["O", 0.4068, 0.472, 0.6522], ["O", 0.5753, 0.7259, 0.6491], ["O", 0.8861, 0.1019, 0.686], ["O", 0.5478, 0.7124, 0.9068], ["O", 0.6798, 0.1998, 0.7735], ["O", 0.52, 0.1942, 0.9213], ["O", 0.7929, 0.7974, 0.8795], ["O", 0.577, 0.4585, 0.9174], ["Nb", 0.471, 0.6392, 0.7252], ["O", 0.4601, 0.3035, 0.8346], ["O", 0.1775, 0.7986, 0.6002], ["O", 0.942, 0.6968, 0.9121], ["O", 0.7698, 0.488, 0.877], ["O", 0.7345, 0.8664, 0.962], ["O", 0.6617, 0.3213, 0.9649], ["O", 0.6573, 0.8505, 0.828], ["Nb", 0.4304, 0.4477, 0.8224], ["O", 0.6929, 0.345, 0.6011], ["O", 0.4757, 0.5064, 0.5996], ["O", 0.32, 0.5733, 0.6974], ["O", 0.2725, 0.8151, 0.9063], ["O", 0.3598, 0.688, 0.9536], ["O", 0.7548, 0.9995, 0.8735], ["Nb", 0.2985, 0.2985, 0.7298], ["O", 0.541, 0.9373, 0.9203], ["O", 0.7533, 0.2361, 0.7113], ["Nb", 0.5204, 0.3418, 0.9482], ["Nb", 0.601, 0.7754, 0.864], ["O", 0.7876, 0.4658, 0.7495], ["O", 0.0106, 0.1957, 0.8776], ["O", 0.6477, 0.2004, 0.8629], ["O", 0.01, 0.0319, 0.5998], ["O", 0.7776, 0.1256, 0.9632], ["O", 0.9775, 0.3285, 0.7529], ["O", 0.8219, 0.6275, 0.6001], ["O", 0.318, 0.6621, 0.5966], ["O", 0.0261, 0.3829, 0.6753], ["O", 0.0057, 0.9736, 0.9669], ["Nb", 0.9129, 0.0568, 0.952], ["O", 0.349, 0.219, 0.964], ["O", 0.1499, 0.2562, 0.6473], ["O", 0.2535, 0.5836, 0.6424], ["Nb", 0.1934, 0.374, 0.8793], ["O", 0.5379, 0.5859, 0.8519], ["La", 0.5295, 0.3225, 0.8801], ["Nb", 0.9397, 0.9823, 0.8774], ["O", 0.7796, 0.2034, 0.9108], ["O", 0.9984, 0.6257, 0.642], ["O", 0.7967, 0.3456, 0.6443], ["O", 0.0565, 0.2333, 0.9649], ["O", 0.6077, 0.7326, 0.6999], ["O", 0.596, 0.7853, 0.5982], ["Nb", 0.5497, 0.805, 0.7898], ["O", 0.4922, 0.0256, 0.9663], ["O", 0.0859, 0.711, 0.8614], ["O", 0.8559, 0.6512, 0.9633], ["O", 0.2973, 0.3467, 0.7953], ["O", 0.1067, 0.9694, 0.8829], ["Nb", 0.212, 0.4261, 0.6716], ["O", 0.2617, 0.5452, 0.8998], ["O", 0.7049, 0.5457, 0.6549], ["O", 0.4736, 0.6225, 0.8013], ["Nb", 0.692, 0.1745, 0.6185], ["O", 0.3135, 0.183, 0.6004], ["Nb", 0.1448, 0.639, 0.6187], ["O", 0.1639, 0.3391, 0.5952], ["Nb", 0.6173, 0.4593, 0.7603], ["O", 0.3029, 0.4556, 0.7456], ["O", 0.4641, 0.2992, 0.7458], ["O", 0.1557, 0.1775, 0.7485], ["Nb", 0.8018, 0.2998, 0.7476], ["O", 0.5487, 0.5105, 0.9651], ["Nb", 0.8128, 0.515, 0.629], ["Nb", 0.3889, 0.7246, 0.9165], ["O", 0.4805, 0.7642, 0.7513], ["O", 0.1554, 0.7993, 0.9626], ["Nb", 0.1399, 0.3497, 0.778], ["O", 0.0026, 0.1813, 0.7961], ["O", 0.0107, 0.4996, 0.5978], ["O", 0.9572, 0.3931, 0.8694], ["O", 0.6904, 0.094, 0.6518], ["La", 0.7332, 0.7029, 0.9283], ["Nb", 0.4589, 0.6406, 0.6188], ["Nb", 0.0105, 0.6474, 0.9453], ["O", 0.9927, 0.5002, 0.9662], ["Nb", 0.8461, 0.037, 0.8131], ["O", 0.4675, 0.9012, 0.8012], ["Nb", 0.1606, 0.1946, 0.6136], ["Nb", 0.6112, 0.1015, 0.9378], ["O", 0.7788, 0.1434, 0.8275], ["O", 0.2652, 0.414, 0.845], ["O", 0.1446, 0.486, 0.7947], ["O", 0.8299, 0.1734, 0.5987], ["O", 0.5978, 0.4607, 0.7959], ["O", 0.9141, 0.0024, 0.917]]}, "definitions": "The barrier for holes is the channel's valence edge less the insulator's, and that for electrons is the insulator's conduction edge less the channel's. By our own rule, the glass's valence edge passes over one filled level for every 20 anions, which in oxides usually puts it 0.2 to 0.7 eV under the highest, and with nitrogen can put it further. Its conduction edge passes over up to as many empty levels that are spread over fewer than ten atoms.", "run_times": ["r²SCAN and HSE06 on the channel's crystal (4 atoms): 11 s on 16 vCPUs (Intel Xeon).", "melt, quench and vibrations of the glass with PET-MAD, 6 runs (102 atoms): 761 to 2,335 s each on 4 vCPUs (AMD EPYC, Intel Xeon).", "r²SCAN relaxation of the glass in the DFT code, 6 runs (102 atoms): 216 to 1,239 s each on 16 vCPUs (AMD EPYC, Intel Xeon).", "levels of the glass in the DFT code, once with HSE06 and twice with dielectric-dependent PBE0, 6 runs (102 atoms): 311 to 1,180 s each on 16 vCPUs (AMD EPYC, Intel Xeon).", "melt and quench of the insulator on the channel with PET-MAD, 10 runs (279 atoms): 1,283 to 3,893 s each on 16 vCPUs (AMD EPYC).", "r²SCAN relaxation of the stack in the DFT code, 10 runs (369 atoms): 440 to 789 s each on 16 vCPUs (AMD EPYC, Intel Xeon)."]}